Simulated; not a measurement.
{"formula": "CaMg2SnCl8", "space_group": "P2/m", "property": "band gap", "method": {"name": "HSE06, without phonons or spin–orbit coupling, but for the values that name the coupling", "program": "dft"}, "notes": ["The change that spin–orbit coupling makes to the gap is from HSE06 made self-consistent with it.", "Coordinates of k are in the reciprocal axes of the conventional cell."], "values": {"band_gap_eV": 4.33, "gap_type": "indirect", "valence_top_at": "zone-boundary point k = (0.5, 0.5, 0)", "conduction_bottom_at": "zone-boundary point k = (0.5, 0, −0.5)", "least_direct_gap_eV": 4.45, "least_direct_gap_at": "zone-boundary point k = (0.5, 0.5, 0)", "band_gap_with_spin_orbit_eV": 4.25, "least_direct_gap_with_spin_orbit_eV": 4.32}, "structure": {"cell": {"a": 6.029, "b": 7.796, "c": 6.343, "beta": 90.34}, "sites": [["Ca", "1a", 0, 0, 0], ["Mg", "2l", 0.5, 0.2468, 0.5], ["Sn", "1b", 0, 0.5, 0], ["Cl", "2m", 0.2741, 0, 0.6515], ["Cl", "2n", 0.2786, 0.5, 0.6413], ["Cl", "4o", 0.2624, 0.2411, 0.1768]], "relaxed_in": "r²SCAN+rVV10", "starting_structure": "a calculated one from the Alexandria database"}, "ground_state": {"method": "r²SCAN+rVV10", "program": "dft", "energy_above_hull_meV_per_atom": 55, "band_gap_eV": 3.78, "band_gap_with_spin_orbit_eV": 3.68, "magnetic_order": "none"}, "notes_on_the_results": {"on_the_method": {"known_error": "In our tests on ten ionic halides to which it gave 4 to 6 eV, HSE06 was 1.1 to 2.6 eV narrower than the measured band gap."}}, "run_times": {"this_property": ["HSE06 single point with band energies, 2 runs (12 atoms): 9 s (3×3×3 k-mesh, bands at 8 k-points) and 13 s (16 k-points, bands at 2 k-points) on 16 vCPUs.", "HSE06+SOC single point with band energies (12 atoms, 16 k-points, bands at 2 k-points): 71 s on 16 vCPUs (Intel Xeon).", "Together these used 25 vCPU-minutes."]}}